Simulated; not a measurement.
{"formula": "Ag2ZnZr2F14", "space_group": "C2/m", "property": "refractive index and optical absorption", "method": {"name": "r²SCAN by independent particles, moved to HSE06's gap, without excitons, local fields, phonons or spin–orbit coupling", "program": "dft", "known_error": "We have no test on magnets, and in our tests on 54 other crystals with direct gaps over 1.2 eV, it missed the refractive index measured below the gap by 3% on average."}, "notes": ["The onsets share the error of HSE06's gap. We have no test on such magnets, and in our tests on 44 magnetic insulators of 3d metals HSE06 missed the measured gap by 0.7 eV on average.", "The remaining notes are on the crystal's structure and ground state.", "A crystal with this formula and space group has been made, but this one began from another, predicted structure, and needn't have the same arrangement of atoms.", "r²SCAN can choose the wrong magnetic order, or give one to a crystal that really has none."], "caution": "Some of these results are doubtful; see the notes after them.", "values": {"refractive_index_at_long_wavelengths": 1.7, "electronic_permittivity": 2.87, "refractive_index_at_589_nm": 1.8, "refractive_index_at_589_nm_by_polarisation": {"at 31° from c": 1.51, "along b": 1.74, "at 30° from a": 2.1}, "birefringence_at_long_wavelengths": 0.401, "birefringence_at_589_nm": 0.589, "abbe_number": 6.4, "onset_of_direct_absorption_at_1_per_μm_eV": 3.04, "onset_above_band_gap_eV": 0.08, "onset_of_direct_absorption_at_10_per_μm_eV": 3.21, "direct_absorption_at_589_nm_per_μm": 0, "efficiency_of_an_ideal_solar_cell_0.5_μm_thick_by_direct_absorption_percent": 3.9}, "structure": {"cell": {"a": 9.022, "b": 6.643, "c": 9.157, "beta": 91}, "sites": [["Ag", "4i", 0.1915, 0, 0.3881], ["Zn", "2a", 0, 0, 0], ["Zr", "4i", 0.392, 0, 0.7947], ["F", "2b", 0, 0.5, 0], ["F", "2c", 0, 0, 0.5], ["F", "4i", 0.1926, 0, 0.8866], ["F", "4i", 0.4011, 0, 0.2872], ["F", "8j", 0.0846, 0.202, 0.1428], ["F", "8j", 0.1835, 0.32, 0.3796]], "relaxed_in": "r²SCAN", "starting_structure": "a calculated one from the Alexandria database"}, "ground_state": {"method": "r²SCAN", "program": "dft", "energy_above_hull_meV_per_atom": 7, "magnetic_order": "antiferromagnetic"}, "notes_on_the_results": {"notes": ["Every transition is moved up by 1.88 eV, which makes the least direct gap 3.04 eV, as in HSE06. The band gap in HSE06 is 2.96 eV, and without phonons nothing is absorbed between the two.", "The transition across r²SCAN's least direct gap is forbidden or nearly so: its Kane energy 2|p|²/m is under 0.01 eV. The first transition at that point whose mean Kane energy is 1 eV or more lies 2.71 eV higher.", "Some polarisation reaches 1 per μm at 3.04 eV, and at 4.36 eV all of them do, a spread of 1.32 eV. The first polarisation lies at 4° from b and the last at 33° from c, 76° apart.", "Up to 10 eV, the mean ε₂, smoothed by 0.1 eV, has peaks of 5.5 at 3.3 eV, 2.6 at 4.0 eV and 0.71 at 5.9 eV.", "Sunlight (AM1.5G) offers 2.1 mA/cm² above the band gap of 2.96 eV, of which a film 500 nm thick on a mirror, with no reflection at its front, absorbs 1.6 by direct transitions. With only the radiative loss of a perfect absorber with that gap, a film's efficiency would be 3.9%. That is as uncertain as the absorption near the edge.", "The shift exceeds the gap that it corrects, so the strength of the absorption near the edge is uncertain. Where that absorption is strong, the index is uncertain too, even at long wavelengths. In a magnet one shift for all transitions is crude, and those within an ion's own shell, which colour many such crystals, are missing. Its magnetic order, with its orbitals, has less symmetry than the given structure, and so adds to any difference between polarisations. Domains, or warmth, would average that part out.", "The remaining notes are on the crystal's structure and ground state.", "Without a U, the gap in r²SCAN of a compound with moments on an open d shell can be several times too narrow."]}, "run_times": {"this_property": ["HSE06 single point with band energies (38 atoms, 16 k-points, bands at 5 k-points, spin-polarised): 90 s on 32 vCPUs (AMD EPYC).", "r²SCAN single point with independent-particle optics (38 atoms, 64 k-points, 32-point k-mesh for the optics, 308 bands, k·p interpolation between the k-points, spin-polarised): 2.7 min on 16 vCPUs (AMD EPYC).", "r²SCAN single point with independent-particle optics (38 atoms, 64 k-points, 1 k-point for the optics, 69 empty bands, spin-polarised): 2.4 min on 16 vCPUs (AMD EPYC).", "Together these used 2.2 vCPU-hours."]}}